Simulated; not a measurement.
{"material": "amorphous Si₂N₂O", "defect": "O vacancy", "method": "These results are calculated by density functional theory, in the hybrid HSE06 unless a key names another functional. The film is modelled by 6 periodic cells, with no surface, which were chosen from 32 for a low energy, a wide gap and few dangling bonds. First the learned potential PET-MAD-S 1.6 quenched 1 from the melt at about 60 K/ps, with springs to keep hot anions from pairing; learned NEP potentials quenched 5 from the melt at about 4 K/ps and a chosen density, with springs against gas molecules, and the learned PET-MAD-S 1.6 annealed those. r²SCAN then aged each by keeping whichever of over 100 local disturbances lowered it, and r²SCAN+rVV10 relaxed it to zero stress. Plain r²SCAN then relaxed its atoms once more. Each site is a random O atom of a cell. The film only relaxes about the defect, and isn't melted or annealed with it. The search can move the defect by a bond or more, and to another place at each charge. Our plane-wave PAW DFT code relaxed each charge at fixed volume and spin, first in r²SCAN (500 eV) from distorted starts and from the neighbouring charges' structures, and then in HSE06 (450 eV) from the best of those, and at some sites also from the bond that two holes make in the cell with nothing added, at the k-point (¼, ¼, ¼), with Γ too for the band edges. Spin–orbit coupling and zero-point motion are left out. Charged cells have Kumagai and Oba's correction, and vertical levels that of Gake et al., both in our own code, with the film's dielectric constants from perturbation theory in r²SCAN, at Γ in one to three of its cells. A carrier that is trapped away from the defect gets a point charge of its own, even in a neutral cell. Where such a neutral has one pair and no spin, the defect's point charge is shifted by the dipole of the ions' moves. With a distant carrier the correction is rough, and can be off by more than the error stated below.", "known_error": "In our tests, mostly on vacancies, H and main-group guests in oxides and nitrides, a site's thermodynamic level in HSE06 moved by 0.05 eV in VASP at the same structures (root mean square), by 0.2 in a cell four times as large, and by 0.2 with 60% more starts, which moved a mean of six sites by 0.1. Most hardly moved, and a few by 1 eV or more. Those starts moved HSE06's vertical levels by 0.4 eV, and formation energies in both HSE06 and r²SCAN by 0.2, apart from two sites in Si₃N₄. Where we compared them, HSE06's gaps of such cells lay from about 1.5 eV under measured ones (SiO₂ and AlN) to about 1 over (Nb₂O₅), so whether a level near an edge is in a real film's gap isn't settled.", "check_against_measurements": "We found no measured level of an identified defect in an amorphous nitride. In HSE06, eleven vertical levels in amorphous oxides were 0.9 eV from measured absorption, photoemission and detrapping energies (root mean square), which misses our bar of 0.6, though an absorption also has the attraction that these leave out. The error in a change was 1.2 eV, against 2.1 for predicting none. HSE06's thermodynamic levels in two silicate glasses failed against redox potentials in melts: under 80% of pairs were in order, and changes were worse than predicting none. A melt compensates each charge and these cells don't, and the errors follow the defect's charge, by about 1 eV for each unit.", "definitions": "A level is the Fermi level at which two relaxed charges are equal in energy, whatever barrier lies between them. A vertical level keeps the atoms of its first charge, and has no attraction between electron and hole. Each method's edges are its own highest filled and lowest empty levels of the same cell with nothing added. They can be tail states, and they and the film's own traps can lie on the miscoordinated atoms that a fast quench leaves. U is the level at which a charge gains an electron less that at which it loses one. It is given only at sites where every carrier is on or beside the defect, so its mean needn't be the difference of the mean levels. A carrier counts as spread if under about half of it lies in a sphere of 15 atoms' volume. So small a cell can't hold a shallow, hydrogen-like state. A state with no unpaired electron is spin-restricted. Some vertical levels' final states were also tried with two unpaired electrons, of parallel or opposed spins, and the lowest that is on or beside the defect counts. Each method has its own state of each charge, which is the lowest that it found before any correction, except that one with a spread carrier has to be 0.7 eV lower to count, and one with a carrier trapped elsewhere 0.5 eV. Charges that weren't tried can be lower, as the film itself can trap further carriers. A bond is any contact within 0.45 Å of the covalent radii's sum that no third atom bridges at over 80°. But two cations, or two anions, that have two N or O neighbours in common count as bonded only if they share a filled orbital near the gap. Formation energies have the Fermi level at the method's own valence edge, and exchange atoms with O₂ molecules. They leave out what the glass itself gained, where undoing the defect shows a gain. That as first relaxed is of the vacancy where it was made, with no search.", "charges_tried": ["+2", "+1", "0", "−1", "−2"], "sites": 12, "levels": [{"charges": "+2/+1", "above_valence_edge_in_hse06_ev": {"mean": 0.75, "standard_deviation": 0.91, "sites": 12}, "below_conduction_edge_in_hse06_ev": {"mean": 3.93, "standard_deviation": 0.98, "sites": 12}, "above_valence_edge_by_site_in_hse06_ev": [-0.05, 2.01, -0.86, 0.93, 1.44, 1.89, -0.32, 1.62, 0.75, 0.11, 1.05, 0.47], "above_valence_edge_where_all_carriers_are_on_or_beside_the_defect_in_hse06_ev": {"mean": 1.17, "standard_deviation": 0.75, "sites": 8}, "above_valence_edge_in_r2scan_ev": {"mean": -0.04, "standard_deviation": 0.96, "sites": 12}, "notes_on_hse06": ["At 4 of the 12 sites a carrier lies mainly on the film's atoms beyond the defect's first neighbours at charge +1, in a trap that the film has anyway or that the defect made, or the defect has moved.", "At 3 of the 12 sites it lies below the valence edge, so charge +2 is at best metastable."]}, {"charges": "+1/0", "above_valence_edge_in_hse06_ev": {"mean": 0.74, "standard_deviation": 0.64, "sites": 12}, "below_conduction_edge_in_hse06_ev": {"mean": 3.94, "standard_deviation": 0.79, "sites": 12}, "above_valence_edge_by_site_in_hse06_ev": [0.25, 0.36, 0.37, -0.04, 1.48, 2.02, 0.11, 0.72, 1.43, 0.35, 0.75, 1.09], "above_valence_edge_where_all_carriers_are_on_or_beside_the_defect_in_hse06_ev": {"mean": 0.85, "standard_deviation": 0.73, "sites": 8}, "above_valence_edge_in_r2scan_ev": {"mean": 0.2, "standard_deviation": 0.58, "sites": 12}, "notes_on_hse06": ["At 4 of the 12 sites a carrier lies mainly on the film's atoms beyond the defect's first neighbours at charge +1, in a trap that the film has anyway or that the defect made, or the defect has moved.", "At 1 of the 12 sites it lies below the valence edge, so charge +1 is at best metastable."]}, {"charges": "0/−1", "above_valence_edge_in_hse06_ev": null, "below_conduction_edge_in_hse06_ev": null, "above_valence_edge_by_site_in_hse06_ev": [4.7, 3.99, 3.07, 3.96, 3.65, 3.14, 4.61, 3.21, 3.26, null, 3.88, 3.48], "above_valence_edge_where_all_carriers_are_on_or_beside_the_defect_in_hse06_ev": null, "above_valence_edge_in_r2scan_ev": null, "notes_on_hse06": ["At 4 of the 12 sites a carrier lies mainly on the film's atoms beyond the defect's first neighbours at charge −1, in a trap that the film has anyway or that the defect made, or the defect has moved.", "At 1 of the 12 sites there is no value, as our model of point charges can't reliably place the carriers of charge −1."]}, {"charges": "−1/−2", "above_valence_edge_in_hse06_ev": null, "below_conduction_edge_in_hse06_ev": null, "above_valence_edge_by_site_in_hse06_ev": [3.47, 4.15, 2.76, 3.99, 2.35, 4.12, 3.45, 3.44, 3.92, null, 3.93, 3.89], "above_valence_edge_where_all_carriers_are_on_or_beside_the_defect_in_hse06_ev": null, "above_valence_edge_in_r2scan_ev": null, "notes_on_hse06": ["At 3 of the 12 sites a carrier lies mainly on the film's atoms beyond the defect's first neighbours at charge −2, in a trap that the film has anyway or that the defect made, or the defect has moved.", "At 3 of the 12 sites a carrier lies mainly on the film's atoms beyond the defect's first neighbours at charge −1 and −2, in a trap that the film has anyway or that the defect made, or the defect has moved.", "At 1 of the 12 sites a carrier lies mainly on the film's atoms beyond the defect's first neighbours at charge −1, in a trap that the film has anyway or that the defect made, or the defect has moved.", "At 1 of the 12 sites there is no value, as our model of point charges can't reliably place the carriers of charge −1 and −2."]}, {"charges": "+2/0", "above_valence_edge_in_hse06_ev": {"mean": 0.75, "standard_deviation": 0.67, "sites": 12}, "below_conduction_edge_in_hse06_ev": {"mean": 3.94, "standard_deviation": 0.8, "sites": 12}, "above_valence_edge_by_site_in_hse06_ev": [0.1, 1.19, -0.25, 0.44, 1.46, 1.95, -0.11, 1.17, 1.09, 0.23, 0.9, 0.78], "above_valence_edge_in_r2scan_ev": {"mean": 0.08, "standard_deviation": 0.68, "sites": 12}, "notes_on_hse06": ["At 2 of the 12 sites it lies below the valence edge, so charge +2 is at best metastable."]}, {"charges": "0/−2", "above_valence_edge_in_hse06_ev": null, "below_conduction_edge_in_hse06_ev": null, "above_valence_edge_by_site_in_hse06_ev": [4.08, 4.07, 2.91, 3.98, 3.0, 3.63, 4.03, 3.32, 3.59, null, 3.9, 3.69], "above_valence_edge_where_all_carriers_are_on_or_beside_the_defect_in_hse06_ev": null, "above_valence_edge_in_r2scan_ev": null, "notes_on_hse06": ["At 6 of the 12 sites a carrier lies mainly on the film's atoms beyond the defect's first neighbours at charge −2, in a trap that the film has anyway or that the defect made, or the defect has moved.", "At 1 of the 12 sites there is no value, as our model of point charges can't reliably place the carriers of charge −2."]}], "vertical_levels": [{"from_charge": "+2", "to_charge": "+1", "above_valence_edge_in_hse06_ev": {"mean": 3.05, "standard_deviation": 0.47, "sites": 8}, "below_conduction_edge_in_hse06_ev": {"mean": 1.59, "standard_deviation": 0.49, "sites": 8}, "above_valence_edge_by_site_in_hse06_ev": [2.57, null, 2.35, 3.15, null, 3.59, null, 3.42, 2.73, 3.55, 3.06, null], "notes_on_hse06": ["At 4 of the 12 sites there is no value, as a carrier lay away from the defect, the orbital nearest the gap wasn't the defect's, the changed state wasn't found on it, or a calculation failed. Any mean leaves such sites out."]}, {"from_charge": "+1", "to_charge": "+2", "above_valence_edge_in_hse06_ev": {"mean": -0.5, "standard_deviation": 0.46, "sites": 6}, "below_conduction_edge_in_hse06_ev": {"mean": 5.09, "standard_deviation": 0.44, "sites": 6}, "above_valence_edge_by_site_in_hse06_ev": [null, -0.61, null, null, -0.76, 0.24, null, -0.13, -0.91, null, -0.82, null], "notes_on_hse06": ["At 6 of the 12 sites there is no value, as a carrier lay away from the defect, the orbital nearest the gap wasn't the defect's, the changed state wasn't found on it, or a calculation failed. Any mean leaves such sites out.", "At 5 of the 12 sites it lies within the valence band."]}, {"from_charge": "+1", "to_charge": "0", "above_valence_edge_in_hse06_ev": {"mean": 2.83, "standard_deviation": 1.07, "sites": 8}, "below_conduction_edge_in_hse06_ev": {"mean": 1.85, "standard_deviation": 1.26, "sites": 8}, "above_valence_edge_by_site_in_hse06_ev": [null, 3.56, null, 1.58, 3.31, 3.65, 1.0, 3.82, 3.42, null, 2.27, null], "notes_on_hse06": ["At 4 of the 12 sites there is no value, as a carrier lay away from the defect, the orbital nearest the gap wasn't the defect's, the changed state wasn't found on it, or a calculation failed. Any mean leaves such sites out."]}, {"from_charge": "0", "to_charge": "+1", "above_valence_edge_in_hse06_ev": {"mean": -0.26, "standard_deviation": 0.22, "sites": 5}, "below_conduction_edge_in_hse06_ev": {"mean": 4.92, "standard_deviation": 0.21, "sites": 5}, "above_valence_edge_by_site_in_hse06_ev": [null, -0.54, null, null, -0.05, -0.04, null, -0.38, null, null, -0.3, null], "notes_on_hse06": ["At 7 of the 12 sites there is no value, as a carrier lay away from the defect, the orbital nearest the gap wasn't the defect's, the changed state wasn't found on it, or a calculation failed. Any mean leaves such sites out.", "At 5 of the 12 sites it lies within the valence band."]}, {"from_charge": "0", "to_charge": "−1", "above_valence_edge_in_hse06_ev": {"mean": 4.86, "standard_deviation": 0.61, "sites": 4}, "below_conduction_edge_in_hse06_ev": {"mean": -0.26, "standard_deviation": 0.23, "sites": 4}, "above_valence_edge_by_site_in_hse06_ev": [null, null, 4.6, 5.1, null, null, 5.57, null, 4.16, null, null, null], "notes_on_hse06": ["At 8 of the 12 sites there is no value, as a carrier lay away from the defect, the orbital nearest the gap wasn't the defect's, the changed state wasn't found on it, a calculation failed, or a relaxed state is in doubt. Any mean leaves such sites out.", "At 3 of the 12 sites it lies within the conduction band."]}, {"from_charge": "−1", "to_charge": "0", "above_valence_edge_in_hse06_ev": null, "below_conduction_edge_in_hse06_ev": null, "above_valence_edge_by_site_in_hse06_ev": [3.42, null, 0.51, 2.45, 0.84, 1.71, 3.57, null, 2.35, null, null, null], "notes_on_hse06": ["At 5 of the 12 sites there is no value, as a carrier lay away from the defect, the orbital nearest the gap wasn't the defect's, the changed state wasn't found on it, a calculation failed, or a relaxed state is in doubt. Any mean leaves such sites out."]}, {"from_charge": "−1", "to_charge": "−2", "above_valence_edge_in_hse06_ev": null, "below_conduction_edge_in_hse06_ev": null, "above_valence_edge_by_site_in_hse06_ev": [null, null, 4.4, 5.47, 4.74, 5.47, null, null, 5.05, null, null, null], "notes_on_hse06": ["At 7 of the 12 sites there is no value, as a carrier lay away from the defect, the orbital nearest the gap wasn't the defect's, the changed state wasn't found on it, a calculation failed, or a relaxed state is in doubt. Any mean leaves such sites out.", "At 5 of the 12 sites it lies within the conduction band."]}, {"from_charge": "−2", "to_charge": "−1", "above_valence_edge_in_hse06_ev": {"mean": 2.61, "standard_deviation": 0.2, "sites": 4}, "below_conduction_edge_in_hse06_ev": {"mean": 1.96, "standard_deviation": 0.18, "sites": 4}, "above_valence_edge_by_site_in_hse06_ev": [null, 2.46, null, 2.73, null, 2.83, null, null, 2.41, null, null, null], "notes_on_hse06": ["At 8 of the 12 sites there is no value, as a carrier lay away from the defect, the orbital nearest the gap wasn't the defect's, the changed state wasn't found on it, a calculation failed, or a relaxed state is in doubt. Any mean leaves such sites out."]}], "u_by_charge_in_hse06_ev": {"+1": {"mean": -0.32, "standard_deviation": 0.8, "sites": 8}, "0": {"mean": 2.73, "standard_deviation": 1.46, "sites": 5}, "−1": null}, "neutral_formation_energy_as_first_relaxed_in_hse06_ev": {"mean": 5.55, "standard_deviation": 0.34, "sites": 12}, "neutral_formation_energy_as_first_relaxed_in_r2scan_ev": {"mean": 5.7, "standard_deviation": 0.34, "sites": 12}, "states_in_hse06": [{"charge": "+2", "sites_where_it_is_the_lowest_of_the_charges_tried_somewhere_in_the_gap": 8, "sites_where_the_lowest_charge_is_unknown_as_one_has_no_energy": 1, "sites_by_unpaired_electrons": {"0": 12}, "sites_with_a_new_bond_between_anions": {"N–N": 3}, "formation_energy_in_hse06_ev": null, "formation_energy_in_r2scan_ev": null}, {"charge": "+1", "sites_by_where_its_carriers_lie": {"on or beside the defect": 8, "some trapped elsewhere in the film": 4}, "sites_where_it_is_the_lowest_of_the_charges_tried_somewhere_in_the_gap": 7, "sites_where_the_lowest_charge_is_unknown_as_one_has_no_energy": 1, "sites_by_unpaired_electrons": {"1": 12}, "sites_by_element_with_most_spin": {"Si": 7, "N": 5}, "formation_energy_in_hse06_ev": null, "formation_energy_in_r2scan_ev": null}, {"charge": "0", "sites_by_where_its_carriers_lie": {"on or beside the defect": 12}, "sites_where_it_is_the_lowest_of_the_charges_tried_somewhere_in_the_gap": 11, "sites_where_the_lowest_charge_is_unknown_as_one_has_no_energy": 1, "sites_by_unpaired_electrons": {"0": 12}, "formation_energy_in_hse06_ev": {"mean": 5.22, "standard_deviation": 0.57, "sites": 12}, "formation_energy_in_r2scan_ev": {"mean": 5.38, "standard_deviation": 0.56, "sites": 12}}, {"charge": "−1", "sites_by_where_its_carriers_lie": {"on or beside the defect": 7, "some trapped elsewhere in the film": 4, "bound, but perhaps away from the defect": 1}, "sites_where_it_is_the_lowest_of_the_charges_tried_somewhere_in_the_gap": 7, "sites_where_the_lowest_charge_is_unknown_as_one_has_no_energy": 1, "sites_by_unpaired_electrons": {"1": 12}, "sites_by_element_with_most_spin": {"Si": 12}, "formation_energy_in_hse06_ev": null, "formation_energy_in_r2scan_ev": null}, {"charge": "−2", "sites_by_where_its_carriers_lie": {"some trapped elsewhere in the film": 6, "on or beside the defect": 5, "bound, but perhaps away from the defect": 1}, "sites_where_it_is_the_lowest_of_the_charges_tried_somewhere_in_the_gap": 11, "sites_where_the_lowest_charge_is_unknown_as_one_has_no_energy": 1, "sites_by_unpaired_electrons": {"0": 12}, "formation_energy_in_hse06_ev": null, "formation_energy_in_r2scan_ev": null}], "film": {"cells": 6, "atoms_in_a_cell": {"N": 44, "O": 22, "Si": 44}, "atoms_of_all_its_cells_by_number_of_bonds_in_r2scan": {"N": {"2": 3, "3": 257, "4": 4}, "O": {"2": 128, "3": 4}, "Si": {"4": 259, "5": 5}}, "density_in_r2scan_rvv10_g_per_cm3": 2.84, "static_dielectric_constant_in_r2scan": 6.31, "electronic_dielectric_constant_in_r2scan": 3.33, "gap_in_hse06_ev": 4.68, "gap_in_r2scan_ev": 3.73, "cells_found_to_trap_one_hole_stably_with_nothing_added_in_hse06": "6 of 6", "level_of_that_hole_above_valence_edge_in_hse06_ev": {"mean": 0.44, "standard_deviation": 0.3, "sites": 6}, "cells_found_to_trap_one_electron_stably_with_nothing_added_in_hse06": "6 of 6", "level_of_that_electron_above_valence_edge_in_hse06_ev": {"mean": 3.75, "standard_deviation": 0.5, "sites": 6}}, "run_times": ["a batch of r²SCAN relaxations in our DFT code, 284 runs (109 to 110 atoms): 11 to 990 s each on 16 vCPUs (AMD EPYC).", "a batch of r²SCAN single points in our DFT code, 6 runs (110 atoms): 8 to 13 s each on 16 vCPUs (AMD EPYC).", "a batch of HSE06 relaxations in our DFT code, 82 runs (2 to 110 atoms): 22 to 1,185 s each on 16 vCPUs (AMD EPYC).", "a batch of HSE06 single points in our DFT code, 17 runs (109 to 110 atoms): 23 to 3,312 s each on 16 vCPUs (AMD EPYC).", "a further r²SCAN relaxation in our DFT code, 10 runs (109 atoms): 17 to 76 s each on 16 vCPUs (AMD EPYC, Intel Xeon).", "a further HSE06 relaxation in our DFT code, 7 runs (109 atoms): 86 to 599 s each on 16 vCPUs (AMD EPYC, Intel Xeon).", "a further r²SCAN relaxation in our DFT code, 2 runs (109 atoms): 45 to 50 s each on 8 vCPUs (Intel Xeon).", "a further r²SCAN relaxation in our DFT code, 10 runs (109 atoms): 40 to 70 s each on 4 vCPUs (Intel Xeon).", "a further HSE06 relaxation in our DFT code, 3 runs (109 atoms): 106 to 211 s each on 8 vCPUs (Intel Xeon).", "a further HSE06 single point in our DFT code, 9 runs (109 atoms): 81 to 392 s each on 8 vCPUs (Intel Xeon).", "a further HSE06 single point in our DFT code (109 atoms): 189 s on 16 vCPUs (Intel Xeon)."]}